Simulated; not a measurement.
{"formula": "RaYAgS3", "space_group": "C2/m", "property": "spin–orbit splittings at the band edges", "method": {"name": "r²SCAN with spin–orbit coupling", "program": "dft", "known_error": "In our tests on 11 semiconductors with no atom heavier than tellurium, r²SCAN's split-off energies were typically 5% under the measured ones (in Carrier and Wei, arXiv:cond-mat/0403409), while its gaps are usually too narrow, and its spin splittings have had only one test against measurement (Sakano et al., arXiv:1205.3005)."}, "notes": ["The bands, and so the gap, were made self-consistent with spin–orbit coupling, with no atom moved.", "The crystal has an inversion, which with time reversal keeps every level twofold, so no band's spins are split.", "Coordinates of k are in the reciprocal axes of the conventional cell.", "The remaining notes are on the crystal's structure and ground state.", "Nearly all the compounds of Ra from which the hull is built are copies of like elements' compounds, so a missing competing phase is likelier than usual.", "r²SCAN+rVV10 puts Cu's and Ag's filled d levels too high, so such a compound's gap is typically 0.6 to 1.1 eV too narrow, and can close."], "structure": {"cell": {"a": 17.609, "b": 4.085, "c": 8.647, "beta": 102.6}, "sites": [["Ag", "4i", 0.0176, 0, 0.7091], ["Ra", "4i", 0.3632, 0, 0.9299], ["Y", "4i", 0.3372, 0, 0.4219], ["S", "2a", 0, 0, 0], ["S", "2d", 0, 0.5, 0.5], ["S", "4i", 0.1739, 0, 0.795], ["S", "4i", 0.175, 0, 0.3716]], "relaxed_in": "r²SCAN+rVV10", "starting_structure": "a guess, made by putting other elements into another crystal's structure, with its cell estimated from like compounds, by learned potentials and a fit to DFT's volumes"}, "values": {"r²SCAN_gap_without_the_coupling_eV": 1.39, "r²SCAN_gap_with_the_coupling_eV": 1.39, "valence_top_at": "Γ", "conduction_bottom_at": "zone-boundary point k = (1, 0, 0)", "valence_spin_splitting_meV": 0, "valence_spin_splitting_coefficient_α_eV_Å": 0, "conduction_spin_splitting_meV": 0, "conduction_spin_splitting_coefficient_α_eV_Å": 0}, "ground_state": {"method": "r²SCAN+rVV10", "program": "dft", "energy_above_hull_meV_per_atom": 19, "magnetic_order": "none"}, "notes_on_the_results": {"notes": ["Without the coupling, neither edge is a threefold level that lies clear of the other bands, so no split-off energy is given."]}, "run_times": {"this_property": ["r²SCAN single point (12 atoms, 36 k-points): 22 s on 4 vCPUs (Intel Xeon).", "r²SCAN single point (12 atoms, 162 k-points): 16 s on 16 vCPUs (Intel Xeon).", "r²SCAN single point with band energies (12 atoms, 36 k-points, bands at 65 k-points): 11 s on 16 vCPUs (Intel Xeon).", "r²SCAN single point with band energies (12 atoms, 36 k-points, bands at 11 k-points): 26 s on 4 vCPUs (Intel Xeon).", "r²SCAN+SOC single point with band energies (12 atoms, 36 k-points, with a search for the band edges over many further k-points): 6.9 min on 16 vCPUs (Intel Xeon).", "Together these used 2.0 vCPU-hours."]}}